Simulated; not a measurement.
{"series": "Defects on O's site in SnO2, at a charge of +1, as scatterers of heat", "what_changes": "the guest", "about": "These values are gathered from the members' own records, and the series may have further members that aren't given here. A pair of members is compared in the methods that have both. The methods disagree on it if two put it in opposite orders, each by more than any stated margin, and it's otherwise too close to tell if one is within that margin. Signs are counted likewise. A percentage is null where the mean size is within the margin. Agreement between methods doesn't show that they're right.", "quantities": [{"quantity": "the thermal resistivity that 1e20 defects per cm³ add at 300 K, in m K/kW", "methods_and_checks": ["Each value is from VASP's force constants in that method, our T-matrix for one defect, and phono3py's Boltzmann equation, with our own sum over the three lowest branches. HSE06 and PBEsol take part of their force constants from r²SCAN, so the three aren't independent. Scattering by free carriers is left out, and for dopants that give them the measured added resistivity is typically four times r²SCAN's. For other impurities r²SCAN's is typically off by a factor of 1.6, either way. Both missed our pass mark of 1.5. Defects nearly always lower the conductivity, so the tally of signs says little here."], "members": [{"member": "H", "note": "It's rough in r²SCAN and PBEsol, for a reason that its own record gives.", "r²SCAN": 10.8, "HSE06": 11.1, "PBEsol": 11.6}, {"member": "F", "r²SCAN": 2.01, "HSE06": 2.04, "PBEsol": 2.25}, {"member": "Cl", "note": "It's rough in HSE06, for a reason that its own record gives.", "HSE06": 6.27, "PBEsol": 5.87}], "agreement": {"all methods": {"on_each_member's_sign": {"agree": 3, "disagree": 0}, "on_each_pair's_order": {"agree": 3, "disagree": 0}}, "PBEsol against HSE06": {"on_each_member's_sign": {"agree": 3, "disagree": 0}, "on_each_pair's_order": {"agree": 3, "disagree": 0}, "mean_difference": 0.103, "mean_absolute_difference_as_percent_of_the_mean_size": 5.7, "mean_absolute_difference_in_changes_between_members_as_percent_of_their_mean_size": 9.9}, "r²SCAN against HSE06": {"on_each_member's_sign": {"agree": 2, "disagree": 0}, "on_each_pair's_order": {"agree": 1, "disagree": 0}, "mean_difference": -0.165, "mean_absolute_difference_as_percent_of_the_mean_size": 2.5, "mean_absolute_difference_in_changes_between_members_as_percent_of_their_mean_size": 3.0}}}, {"quantity": "the fall in the conductivity, as a mean over directions, at 300 K with 1e20 defects per cm³, in per cent", "methods_and_checks": ["Each value is from VASP's force constants in that method, our T-matrix for one defect, and phono3py's Boltzmann equation, with our own sum over the three lowest branches. HSE06 and PBEsol take part of their force constants from r²SCAN, so the three aren't independent. Scattering by free carriers is left out, and for dopants that give them the measured added resistivity is typically four times r²SCAN's. For other impurities r²SCAN's is typically off by a factor of 1.6, either way. Both missed our pass mark of 1.5. Defects nearly always lower the conductivity, so the tally of signs says little here."], "members": [{"member": "H", "note": "It's rough in r²SCAN and PBEsol, for a reason that its own record gives.", "r²SCAN": 33.8, "HSE06": 34.7, "PBEsol": 30.9}, {"member": "F", "r²SCAN": 8.7, "HSE06": 8.9, "PBEsol": 8.0}, {"member": "Cl", "note": "It's rough in HSE06, for a reason that its own record gives.", "HSE06": 23.1, "PBEsol": 18.5}], "agreement": {"margin": 1.0, "all methods": {"on_each_member's_sign": {"agree": 3, "disagree": 0}, "on_each_pair's_order": {"agree": 3, "disagree": 0}}, "PBEsol against HSE06": {"on_each_member's_sign": {"agree": 3, "disagree": 0}, "on_each_pair's_order": {"agree": 3, "disagree": 0}, "mean_difference": -3.1, "mean_absolute_difference_as_percent_of_the_mean_size": 13.9, "mean_absolute_difference_in_changes_between_members_as_percent_of_their_mean_size": 14.3}, "r²SCAN against HSE06": {"on_each_member's_sign": {"agree": 2, "disagree": 0}, "on_each_pair's_order": {"agree": 1, "disagree": 0}, "mean_difference": -0.55, "mean_absolute_difference_as_percent_of_the_mean_size": 2.5, "mean_absolute_difference_in_changes_between_members_as_percent_of_their_mean_size": 2.7}}}, {"quantity": "the guest's mean stiffness against being moved alone, as a change in per cent from that of the atom that it replaces", "methods_and_checks": ["Each value is from VASP's force constants in that method, our T-matrix for one defect, and phono3py's Boltzmann equation, with our own sum over the three lowest branches. HSE06 and PBEsol take part of their force constants from r²SCAN, so the three aren't independent. Scattering by free carriers is left out, and for dopants that give them the measured added resistivity is typically four times r²SCAN's. For other impurities r²SCAN's is typically off by a factor of 1.6, either way. Both missed our pass mark of 1.5."], "members": [{"member": "H", "note": "It's rough in r²SCAN and PBEsol, for a reason that its own record gives.", "r²SCAN": -81.0, "HSE06": -80.0, "PBEsol": -81.0}, {"member": "F", "r²SCAN": -54.0, "HSE06": -54.0, "PBEsol": -53.0}, {"member": "Cl", "note": "It's rough in HSE06, for a reason that its own record gives.", "HSE06": -14.0, "PBEsol": -13.0}], "agreement": {"margin": 2.0, "all methods": {"on_each_member's_sign": {"agree": 3, "disagree": 0}, "on_each_pair's_order": {"agree": 3, "disagree": 0}}, "PBEsol against HSE06": {"on_each_member's_sign": {"agree": 3, "disagree": 0}, "on_each_pair's_order": {"agree": 3, "disagree": 0}, "mean_difference": 0.333, "mean_absolute_difference_as_percent_of_the_mean_size": 2.0, "mean_absolute_difference_in_changes_between_members_as_percent_of_their_mean_size": 3.0}, "r²SCAN against HSE06": {"on_each_member's_sign": {"agree": 2, "disagree": 0}, "on_each_pair's_order": {"agree": 1, "disagree": 0}, "mean_difference": -0.5, "mean_absolute_difference_as_percent_of_the_mean_size": 0.7, "mean_absolute_difference_in_changes_between_members_as_percent_of_their_mean_size": 3.8}}}]}